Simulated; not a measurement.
{"material": "amorphous C₆₁H₃₉ at 1.654 g/cm³", "nominal_atomic_percent": {"C": 61.0, "H": 39.0}, "how_its_cells_were_made": "Learned potentials (NEPs) cooled 6 melts of about 139 atoms (starting temperature 4000 K) at 8.8 to 35 K/ps, at the stated density. Of several coolings of each, the amorphous one of lowest energy was annealed by the learned potential PET-MAD. The amorphous ones were 5 from NEP89. VASP, in r²SCAN+rVV10 without spin, then relaxed each glass's atoms at 0 K. Springs hindered gas molecules from forming while it was hot. The density is an input. So fast a quench leaves far more dangling bonds than a real film has, and the composition may really crystallise or unmix.", "remarks": ["Some of these results are doubtful; see the notes after them."], "cell": "Number 5 of 5. One cell's values scatter about the glass's.", "atoms_in_the_cell": {"C": 85, "H": 54}, "structure": {"method": "A learned potential's quench, last relaxed in r²SCAN+rVV10 by our DFT code.", "cubic_cell_side_angstrom": 10.259, "positions_angstrom": {"C": [[10.18, 2.24, 6.76], [10.04, 2.88, 5.37], [9.27, 3.23, 2.62], [6.69, 8.61, 3.42], [9.59, 8.8, 4.32], [0.07, 5.22, 10.04], [0.87, 4.05, 10.12], [4.42, 3.04, 9.17], [9.08, 6.44, 4.11], [5.66, 0.02, 10.02], [2.48, 0.54, 4.71], [4.95, 4.42, 9.5], [2.59, 1.8, 0.12], [6.02, 10.06, 1.08], [3.03, 2.9, 9.73], [7.75, 9.21, 2.64], [2.21, 9.48, 6.72], [4.48, 10.02, 5.99], [8.96, 5.11, 10.22], [9.16, 7.52, 4.92], [6.26, 10.17, 7.67], [0.49, 9.34, 4.88], [8.14, 6.22, 10.01], [0.85, 0.48, 2.93], [3.58, 2.7, 6.51], [1.28, 1.81, 0.86], [1.56, 5.77, 2.57], [6.25, 4.66, 9.95], [2.01, 6.53, 9.59], [0.31, 0.86, 0.21], [4.36, 7.73, 3.2], [0.65, 6.49, 9.86], [6.68, 0.1, 9.0], [10.08, 7.63, 9.95], [8.98, 1.52, 7.32], [5.72, 7.91, 2.79], [9.98, 4.38, 5.26], [0.65, 5.25, 6.06], [6.55, 9.14, 4.83], [4.29, 0.02, 9.65], [4.07, 2.51, 5.0], [6.0, 7.0, 9.2], [9.36, 3.14, 1.2], [8.57, 4.23, 3.23], [2.2, 4.09, 9.72], [1.98, 4.75, 6.65], [8.32, 0.09, 0.5], [9.59, 0.3, 1.04], [9.09, 0.87, 8.53], [3.41, 7.39, 2.3], [4.15, 5.51, 9.22], [6.76, 5.99, 9.8], [6.93, 4.29, 5.97], [3.78, 4.01, 4.74], [1.59, 1.47, 2.29], [5.92, 5.1, 5.68], [9.06, 9.38, 3.11], [0.02, 8.23, 7.08], [8.73, 7.49, 9.94], [5.01, 4.93, 4.52], [3.92, 9.92, 8.37], [1.25, 0.06, 4.2], [7.06, 3.67, 0.3], [9.06, 7.57, 6.42], [3.0, 3.96, 6.0], [4.69, 6.77, 8.94], [7.35, 9.85, 1.42], [4.68, 2.82, 7.61], [0.38, 3.01, 0.65], [1.97, 7.24, 2.6], [7.68, 4.37, 7.24], [0.12, 0.98, 9.14], [9.15, 4.98, 4.34], [8.01, 0.36, 9.4], [3.07, 1.7, 4.19], [5.29, 9.94, 4.9], [3.07, 10.16, 5.82], [2.74, 5.37, 9.43], [2.63, 2.12, 2.93], [1.07, 8.72, 6.11], [9.91, 10.23, 2.36], [2.59, 9.5, 8.03], [4.94, 9.91, 7.36], [8.4, 3.9, 0.43], [3.26, 0.45, 0.37]], "H": [[5.25, 9.91, 1.81], [8.1, 8.35, 9.87], [2.84, 1.94, 6.82], [7.45, 5.3, 7.74], [5.55, 4.49, 3.68], [8.85, 6.59, 6.83], [2.5, 7.48, 9.52], [0.22, 3.0, 7.49], [9.18, 2.44, 4.87], [2.18, 5.21, 1.86], [7.41, 3.55, 7.91], [5.93, 7.6, 1.77], [2.45, 9.97, 0.43], [5.32, 3.63, 7.31], [3.73, 7.15, 1.29], [4.63, 5.88, 4.19], [0.27, 8.61, 9.92], [7.78, 4.74, 2.68], [2.47, 5.7, 6.96], [3.16, 4.2, 3.86], [1.75, 7.68, 3.58], [0.83, 6.14, 5.45], [0.92, 1.44, 8.59], [1.38, 7.8, 1.87], [3.12, 2.94, 2.41], [5.28, 1.92, 7.53], [6.46, 7.93, 8.91], [4.08, 7.54, 8.49], [4.86, 10.21, 3.94], [9.05, 6.68, 3.05], [5.67, 5.9, 6.39], [6.63, 2.74, 0.66], [6.5, 8.33, 5.57], [3.68, 0.47, 1.38], [5.05, 2.31, 9.65], [6.98, 0.02, 6.88], [1.59, 7.82, 5.73], [7.15, 3.47, 5.29], [8.76, 4.31, 7.11], [1.92, 9.18, 8.81], [5.11, 2.19, 4.88], [0.66, 2.56, 4.81], [10.12, 2.82, 3.12], [7.45, 9.71, 5.07], [0.52, 5.64, 2.28], [1.75, 4.24, 7.58], [0.76, 1.55, 6.71], [8.18, 8.18, 6.65], [4.06, 7.97, 4.21], [0.14, 5.62, 6.95], [9.96, 9.08, 7.69], [8.03, 1.66, 6.82], [1.69, 5.32, 3.55], [0.51, 7.53, 7.75]]}}, "density": {"method": "It's an input.", "g_per_cm3": 1.65}, "pressure": {"method": "The static pressure at that density, in r²SCAN+rVV10 by our DFT code.", "known_error": "It was within 1.5 GPa of VASP's in 19 films. It depends on the quench, and isn't a prediction of a deposited film's stress.", "gpa": 4.7}, "thermal_conductivity": {"method": "Calculated by the harmonic theory of Allen and Feldman, in r²SCAN+rVV10 without spin, by our plane-wave PAW DFT code. That relaxed the cell's atoms again at its volume, to 0.003 eV/Å, and found its force constants by perturbation theory, at 500 eV and the k-point (¼, ¼, ¼). They were interpolated to 4×4×4 wavevectors. The long-ranged forces of the Born charges are left out in this cell, where the filled and empty levels at that k-point, which may be a defect's, lie within 0.5 eV, and the levels there are smeared by 0.05 eV. A mode's diffusivity sums its couplings to the others by the heat flux, and we gave that sum's delta function a Gaussian's standard deviation of 2.5 meV, which is four spacings of the lower half of the modes. The modes have Bose–Einstein statistics, and the structure is frozen at every temperature. Anharmonicity, the long free paths of sound waves, any electrons' heat and a film's interfaces are left out.", "known_error": "It failed its check, and can read far too low. For 17 films of silicon nitride, silicon and carbon at room temperature, it gave a median 0.7 of the measured value, and 0.4 to 1.0 for eight in ten. It told them apart no better than one constant does. Hydrogenated silicon came out at a third of the measured value, and a bulk diamond-like carbon at under a tenth. Three carbon films read 0.8 to 1.5 at room temperature, and 0.4 to 0.9 at 100 K.", "at_300_k_w_per_m_k": 1.02, "along_x_y_and_z_at_300_k_w_per_m_k": [1.55, 0.526, 0.965], "by_temperature_w_per_m_k": {"100 K": 0.375, "150 K": 0.572, "200 K": 0.743, "250 K": 0.891, "300 K": 1.02, "400 K": 1.21, "500 K": 1.34, "600 K": 1.44}}, "notes_on_the_results": {"remarks": ["1 of the 6 melts ended with crystallites or stacked layers, and is left out.", "The cells together hold free molecules, which a real film might lose: 1 C3H6."]}, "run_times": ["r²SCAN+rVV10 relaxation, perturbation theory and Allen–Feldman sums in our DFT code (139 atoms): 611 s on 16 vCPUs (AMD EPYC)."]}